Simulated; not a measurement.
{"formula": "DyRhIn5", "space_group": "P4/mmm", "property": "surface energy and work function", "of": {"face": "(1 0 0)", "terminations": ["DyRhIn2, with 3 In at 2.31 Å beneath it as cut", "3 In, with DyRhIn2 at 2.31 Å beneath it as cut"]}, "method": {"name": "r²SCAN on a slab", "program": "our DFT code", "known_error": "In our r²SCAN tests, work functions were 0.2 eV too low on average and up to 0.7 (37 faces of 16 crystals), and five elements' mean surface energies within 21% of measurement; compounds' are untested."}, "notes": ["The surface stress is rough: in our test on one face of a metal, it went from 0.8 to 1.9 N/m with the mesh and the thickness.", "The cut breaks 17.5 In–In (3.22 to 3.27 Å), 11.6 Dy–In (3.22 to 3.27 Å) and 5.8 Rh–In (2.74 Å) bonds per nm², for the two new faces together.", "The slab's two sides differ, so its energy and stress are their means, and any pair of numbers is in the order of the terminations.", "The slab is bare and stoichiometric. A learned potential (PET-OMat) chose its cut and starting positions, from which r²SCAN relaxed it, with its middle held. A reconstruction may have been missed, and no other thickness was tried.", "The remaining notes are on the crystal's structure and ground state.", "Dy is calculated as trivalent, with its 4f electrons held in the core, so their moment and levels are left out. Its PAW file is pslibrary's, regenerated with an added f projector that was set by agreement with VASP."], "structure": {"cell": {"a": 4.623, "c": 7.429}, "sites": [["Dy", "1a", 0, 0, 0], ["Rh", "1b", 0, 0, 0.5], ["In", "1c", 0.5, 0.5, 0], ["In", "4i", 0, 0.5, 0.301]], "relaxed_in": "r²SCAN", "starting_structure": "a calculated one from the Materials Project", "slab": {"atoms": 21, "thickness_A": 13.9, "surface_cell": {"a": 4.62, "b": 7.43, "gamma": 90.0}}}, "values": {"mean_surface_energy_J_per_m2": 0.96, "work_function_eV": [4.09, 4.42], "mean_tensile_surface_stress_averaged_over_directions_N_per_m": 1.8, "outer_atoms_move_out_from_slab_middle_A": [{"Dy": -0.09, "Rh": -0.1, "In": 0.22}, {"In": 0.1}]}, "ground_state": {"method": "r²SCAN", "program": "our DFT code", "energy_above_hull_meV_per_atom": 0, "magnetic_order_without_4f_moments": "none"}, "notes_on_the_results": {"notes": ["Another cut of this face gives 1.01 J/m²."]}, "run_times": {"this_property": ["The learned potential PET-OMat, first guess at the structure, which DFT may not use (7 atoms): 10 s on 4 vCPUs (AMD EPYC).", "The learned potential PET-OMat, screening and relaxations of candidate slabs, 3 runs (at most 112 atoms): from 30 s (1 face) to 4.6 min (13 faces) on 16 vCPUs, summing to 5.8 min.", "Our DFT code, r²SCAN relaxation in a fixed cell, 4 runs (cell with vacuum): from 17 s (14 atoms, 64 k-points, 4 steps) to 60 s (35 atoms, 24 k-points, 5 steps) on 16 vCPUs (AMD EPYC), summing to 2.6 min.", "Our DFT code, r²SCAN single point, 4 runs: from 22 s (14 atoms, 720 k-points) to 52 s (35 atoms, 54 k-points, cell with vacuum) on 16 vCPUs (AMD EPYC), summing to 2.8 min.", "Our DFT code, r²SCAN single point, 4 runs: from 20 s (7 atoms, 1,296 k-points) to 53 s (7 atoms, 1,458 k-points) on 4 vCPUs (AMD EPYC), summing to 2.6 min.", "Together these used 3.2 vCPU-hours.", "These runs were for 4 cuts of its faces together."]}}